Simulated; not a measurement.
{"formula": "InN", "space_group": "F-43m", "property": "optical response and colour of a metal", "method": {"name": "r²SCAN", "program": "dft", "known_error": "In our tests on 21 metals, its reflectance near 633 nm missed the measured one by 4 percentage points in the median, but by 19 to 28 in copper, TiN and AuAl₂, and in an earlier test by 38 in VN."}, "notes": ["The spectrum is that of independent particles, without local fields or spin–orbit coupling. The free electrons' damping isn't calculated, but taken as 0.1 eV. The transitions between bands are smeared by 0.1 eV, and their lifetimes, which would smooth peaks and dips, are left out.", "A reflectance is a flat surface's at normal incidence, and the colour is that of its mirror reflection in daylight. They and ε are means over polarisations. The film is free-standing and has that mean ε, and the sunlight is AM1.5G. The sphere is far smaller than the wavelength, and a value for a range is a mean over photon energy."], "caution": "Some of these results are doubtful; see the notes after them.", "values": {"unscreened_plasma_energy_of_free_electrons_eV": null, "lowest_plasmon_eV": null, "interband_onset_eV": null, "reflectance_percent": {"450 nm": 20, "550 nm": 20, "633 nm": 21, "650 nm": 21}, "permittivity_at_633_nm": {"ε1": 6.2, "ε2": 2.8}, "interband_ε2": {"0.5 eV": 3.6, "0.75 eV": 3.3, "1 eV": 3.1, "1.25 eV": 3.0, "1.5 eV": 2.9, "2 eV": 2.7, "3 eV": 2.7, "5 eV": 4.3}, "colour_CIELAB": {"L*": 52, "a*": 0, "b*": 1, "C*": 1}, "sunlight_absorbed_by_an_opaque_piece_percent": 78, "daylight_through_a_10_nm_film_percent": 71, "absorption_of_a_small_sphere_in_water_um2_per_um3": {"400 to 700 nm": 7.2, "700 to 1350 nm": 3.7}, "mean_interband_ε2_from_800_to_2500_nm": 3.2}, "structure": {"cell": {"a": 4.999}, "sites": [["In", "4a", 0, 0, 0], ["N", "4c", 0.25, 0.25, 0.25]], "relaxed_in": "r²SCAN", "starting_structure": "a calculated one from the Open Quantum Materials Database"}, "ground_state": {"method": "r²SCAN", "program": "dft", "energy_above_hull_meV_per_atom": 13, "magnetic_order": "none"}, "notes_on_the_results": {"notes": ["In this method it is a semimetal, whose few free carriers depend on how the Fermi level is smeared. Their plasma energy comes out about 0.1 eV, which is too rough to count as a value, and the plasmon gets none either.", "Up to 8 eV, the mean ε₂ of the transitions between bands has local peaks of 4.9 at 4.5 eV and 6.1 at 5.8 eV. It is already over 1 at 0.3 eV, the lowest energy that is looked at, so no onset is given.", "The absorption of a small sphere of it in water has no strong, clear peak between 0.5 and 5 eV, but rises to 26 μm² per μm³ by 5 eV. The sphere's plasmon needs ε₁ near −3.5 and a small ε₂.", "The remaining notes are on the crystal's structure and ground state.", "The crystal lies 13 meV per atom above another structure of this formula, a measured one (COD 1010169) in space group P6_3mc.", "The ground state's bands, in r²SCAN, touch or overlap only slightly, and that functional can close a real gap."]}, "run_times": {"this_property": ["r²SCAN single point with independent-particle optics (2 atoms, 12×12×12 k-mesh, 11 empty bands): 44 s on 4 vCPUs (Intel Xeon)."]}}